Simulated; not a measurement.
{"formula": "CaLa2S4", "space_group": "I-42d", "property": "Pockels effect", "method": {"name": "r²SCAN perturbation theory for χ⁽²⁾, the Raman tensors, the Born charges and the vibrations at Γ, in a clamped cell at 0 K and at low optical frequency", "program": "The DFT code, with our own scripts for combining those by Veithen, Gonze and Ghosez's formula", "known_error": "In our tests on ten bulk crystals with gaps over 1.5 eV in r²SCAN, a main entry was typically 16% from the measured one and 0.6 to 1.3 times it, but three or four times off against films of AlN and GaN, and other entries were rougher."}, "notes": ["r is in Voigt's notation, with x, y and z along a, b and c. Symmetry gives the entries that aren't listed, and all change sign in the inverted crystal.", "Each largest value is over all polarisations of the light and directions of the field. The field's sense, which isn't given, is the one that makes r positive, and its parts' signs follow that.", "A field E changes the refractive index n by −n³rE/2.", "A direction in square brackets is a lattice vector's.", "The remaining notes are on the crystal's structure and ground state.", "The gap in r²SCAN is typically 20 to 30% too narrow, by our tests."], "structure": {"cell": {"a": 8.686, "c": 8.749}, "sites": [["Ca", "4a", 0, 0, 0], ["La", "8d", 0.3689, 0.25, 0.125], ["S", "16e", 0.0721, 0.181, 0.3041]], "relaxed_in": "r²SCAN", "starting_structure": "a calculated one from the Materials Project"}, "values": {"largest_r_pm_per_V": 0.84, "largest_n3r_pm_per_V": 14.4, "largest_n3r_over_the_permittivity_along_the_field_pm_per_V": 0.7, "of_the_largest_r": {"light_polarised": "along [111]", "field": "at θ = 57° from z and φ = 45° from x", "electrons_part_pm_per_V": 0.54, "ions_part_pm_per_V": 0.3, "clamped_permittivity_along_the_field": 20.9, "vibrations_that_give_most": [{"frequency_cm-1": 184, "part_pm_per_V": -0.41, "kinetic_energy": "81% on S and 18% on La"}, {"frequency_cm-1": 158, "part_pm_per_V": 0.25, "kinetic_energy": "50% on S, 32% on La and 18% on Ca"}, {"frequency_cm-1": 196, "part_pm_per_V": 0.23, "kinetic_energy": "54% on Ca and 42% on S"}]}, "of_the_largest_n3r_over_the_permittivity": {"light_polarised": "at θ = 50° from z and φ = 45° from x", "field": "at θ = 68° from z and φ = 45° from x", "refractive_index": 2.575, "r_pm_per_V": 0.83, "electrons_part_pm_per_V": 0.53, "ions_part_pm_per_V": 0.3, "clamped_permittivity_along_the_field": 20.3, "vibrations_that_give_most": [{"frequency_cm-1": 184, "part_pm_per_V": -0.47, "kinetic_energy": "81% on S and 18% on La"}, {"frequency_cm-1": 158, "part_pm_per_V": 0.29, "kinetic_energy": "50% on S, 32% on La and 18% on Ca"}]}, "r_pm_per_V": {"r41": -0.74, "r63": -0.7}, "electrons_parts_pm_per_V": {"r41": -0.47, "r63": -0.47}, "ions_parts_pm_per_V": {"r41": -0.28, "r63": -0.23}, "refractive_indices_for_light_polarised": {"across c": 2.57, "along c": 2.584}}, "measured": ["Measured on CaLa2S4 (I-43d): refractive index 2.6 (single crystal, long-wavelength electronic limit n_inf, extrapolated)."], "ground_state": {"method": "r²SCAN", "program": "dft", "energy_above_hull_meV_per_atom": 14, "magnetic_order": "none"}, "notes_on_the_results": {"notes": ["The electrons' response keeps r²SCAN's own gap, which is about 2.6 eV on its k-mesh, though a mesh can miss the band edges. The cell is clamped, as above its acoustic resonances, so the part that a piezoelectric strain adds is left out.", "The product n³r is largest for about the same light and field as r."]}, "run_times": {"this_property": ["r²SCAN DFPT Raman tensors and χ⁽²⁾ with their ground state (14 atoms, 3×3×3 k-mesh, further k-points of its own for the field's response): 2.0 min on 16 vCPUs (Intel Xeon).", "r²SCAN DFPT Γ-point phonons, permittivity and Born charges with their ground state (14 atoms, 45 k-points, further k-points of its own for the field's response): 3.8 min on 4 vCPUs (Intel Xeon Platinum 8375C).", "Together these used 47 vCPU-minutes."]}}